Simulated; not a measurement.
{"formula": "MgAg5Ga2", "space_group": "I4/mmm", "property": "orbital make-up of the electronic states", "method": {"name": "r²SCAN, with Löwdin's projections of the states", "program": "our DFT code", "known_error": "In our tests on 61 crystals, our DFT code and VASP agreed within 0.05 eV on a centre and 1 point on a share nine times in ten, but another choice of orbitals often changes a share by 10 to 60% of itself, and typically moves a centre by 0.1 eV, or by 0.3 for an early metal's d and 0.7 for a metal's p."}, "notes": ["Our DFT code projects the states on free atoms' orbitals, made orthogonal by Löwdin's method, and our own script averages over energy, so counts and shares are approximate.", "A shell's centre is the mean energy of the middle 80% of its filled states, over all its element's atoms, and its marks are the means around their 10% and 90% points. Its count includes its share of the bonds, so a formally empty shell has one too.", "Energies are from the Fermi level, and states are counted down to −12 eV, or −17 for Ga 4s and Ga 4p. A shell may have gaps between its marks, so its centre is a mean and needn't be a level. Weight in a distant band can pull a mark far out, and the centre too.", "Densities of states are of both spins, and are converged to about 5%, except beside narrow peaks and in dips. Those at the Fermi level are averaged over about 0.1 eV, so beside a steep edge they take in its tail.", "The rest of the states lies in shells that aren't named, such as most elements' outer s, or in no orbital, as between the atoms. Most metals' empty p shells aren't projected on, so their neighbours' counts and shares take in part of that weight."], "caution": "The crystal's structure or ground state is in some doubt; see the notes after the results.", "values": {"filled_shells": {"Ag 4d": {"electrons_per_atom": 9.8, "centre_eV": -5.24, "lower_mark_eV": -6.3, "upper_mark_eV": -4.0}, "Ga 4s": {"electrons_per_atom": 1.5, "centre_eV": -6.35, "lower_mark_eV": -8.8, "upper_mark_eV": -1.4}, "Ga 4p": {"electrons_per_atom": 2.7, "centre_eV": -3.24, "lower_mark_eV": -6.5, "upper_mark_eV": -0.5}}, "states_at_the_fermi_level_per_eV_per_atom": 0.3, "mean_states_per_eV_per_atom_in_ranges_from_the_fermi_level": {"−1.5 to 0 eV": 0.31, "−0.3 to 0 eV": 0.29, "0 to 0.3 eV": 0.3, "0 to 1.5 eV": 0.27}, "shares_at_the_fermi_level_percent": {"Ga 4p": 48, "Ag 4d": 12, "Ga 4s": 11, "the rest": 30}, "states_at_the_fermi_level_per_eV_per_atom_of_its_element": {"Ag 4d": 0.055, "Ga 4s": 0.13, "Ga 4p": 0.57}}, "structure": {"cell": {"a": 5.955, "c": 7.715}, "sites": [["Mg", "2a", 0, 0, 0], ["Ag", "2b", 0, 0, 0.5], ["Ag", "8f", 0.25, 0.25, 0.25], ["Ga", "4c", 0, 0.5, 0]], "relaxed_in": "r²SCAN", "starting_structure": "a calculated one from the Alexandria database"}, "ground_state": {"method": "r²SCAN", "program": "our DFT code", "energy_above_hull_meV_per_atom": 39, "magnetic_order": "none"}, "notes_on_the_results": {"notes": ["Within 1.5 eV of the Fermi level the density of states, per eV and atom and averaged over about 0.1 eV, is highest (0.34) at the lower end of that range. Within 1.5 eV of the Fermi level it is lowest (0.23) at the upper end of that range.", "The remaining notes are on the crystal's structure and ground state.", "The crystal's relaxation moved far from the starting structure."]}, "run_times": {"this_property": ["Our DFT code, r²SCAN single point with density of states (8 atoms, 9×9×9 k-mesh, 16×16×16 k-mesh for the density of states): 20 s on 16 vCPUs (AMD EPYC)."]}}